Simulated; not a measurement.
{"formula": "BaPd2Bi2", "space_group": "P2_1/m", "property": "surface energy and work function", "of": {"face": "(1 0 0)", "termination": "Pd, with BaPdBi at 0.27 Å beneath it as cut"}, "method": {"name": "r²SCAN+rVV10 on a slab", "program": "dft", "known_error": "In our r²SCAN tests, work functions were 0.2 eV too low on average and up to 0.7 (37 faces of 16 crystals), and five elements' mean surface energies within 21% of measurement; compounds' are untested."}, "notes": ["The surface stress is rough: in our test on one face of a metal, it went from 0.8 to 1.9 N/m with the mesh and the thickness.", "The cut breaks 11.4 Ba–Bi (3.77 to 3.78 Å), 11.4 Ba–Pd (3.34 to 3.75 Å), 7.6 Pd–Bi (2.74 to 2.80 Å) and 3.8 Pd–Pd (3.09 Å) bonds per nm², for the two new faces together.", "The slab is bare and stoichiometric. A learned potential (PET-OMat) chose its cut and starting positions, from which r²SCAN+rVV10 relaxed it, with its middle held. A reconstruction may have been missed, and no other thickness was tried.", "The values leave out spin–orbit coupling."], "caution": "The crystal's structure or ground state is in some doubt; see the notes after the results.", "structure": {"cell": {"a": 4.945, "b": 4.861, "c": 10.833, "beta": 91.46}, "sites": [["Ba", "2e", 0.2395, 0.25, 0.2417], ["Pd", "2e", 0.2513, 0.25, 0.6252], ["Pd", "2e", 0.8065, 0.25, 0.0006], ["Bi", "2e", 0.2881, 0.25, 0.8807], ["Bi", "2e", 0.7469, 0.25, 0.5016]], "relaxed_in": "r²SCAN+rVV10", "starting_structure": "a calculated one from the Materials Project", "slab": {"atoms": 30, "thickness_A": 14.8, "surface_cell": {"a": 4.86, "b": 10.83, "gamma": 90.0}}}, "values": {"surface_energy_J_per_m2": 0.87, "work_function_eV": 3.77, "tensile_surface_stress_averaged_over_directions_N_per_m": 1.2, "outer_atoms_move_out_from_slab_middle_A": {"Pd": -0.71}}, "ground_state": {"method": "r²SCAN+rVV10", "program": "dft", "energy_above_hull_meV_per_atom": 0, "magnetic_order": "none"}, "notes_on_the_results": {"notes": ["Another cut of this face gives 0.79 J/m².", "The remaining notes are on the crystal's structure and ground state.", "Only estimates put some other structures of this formula higher, so one may still be lower. They rest partly on a stored DFT result in the DFT code's r²SCAN, shifted by a fit to the scale of the DFT code's r²SCAN+rVV10, and partly on a structure that a learned potential relaxed, and DFT didn't."]}, "run_times": {"this_property": ["The learned potential PET-OMat, first guess at the structure, which DFT may not use (10 atoms): 8 s on 4 vCPUs (Intel Xeon).", "The learned potential PET-OMat, screening and relaxations of candidate slabs, 3 runs (at most 112 atoms): from 27 s (1 face) to 3.5 min (15 faces) on 16 vCPUs (Intel Xeon), summing to 4.6 min.", "r²SCAN+rVV10 relaxation in a fixed cell, 5 runs (cell with vacuum): from 26 s (10 atoms, 64 k-points, 4 steps) to 62 s (30 atoms, 32 k-points, 5 steps) on 16 vCPUs (AMD EPYC), summing to 4.0 min.", "r²SCAN+rVV10 single point, 9 runs: from 22 s (10 atoms, 792 k-points) to 65 s (30 atoms, 60 k-points, cell with vacuum) on 16 vCPUs (AMD EPYC), summing to 6.3 min.", "Together these used 4.0 vCPU-hours.", "These runs were for 5 cuts of its faces together."]}}